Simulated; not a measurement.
{"formula": "KPt5Ge2", "space_group": "Immm", "property": "plasma frequency and Fermi velocity", "method": {"name": "r²SCAN", "program": "The DFT code and BoltzTraP2 26.3.1", "known_error": "In our tests on 28 metals, its plasma frequencies missed the measured ones by 13% in the median and were mostly too high, most of all in the magnets Fe and FeSn, at 1.7 and 2.6 times the measured."}, "notes": ["BoltzTraP2 interpolated the bands from 268 irreducible k-points. The sums over the Fermi surface are at 300 K, without spin–orbit coupling. The plasma frequency is Drude's, unscreened. All electrons are taken to have one mean free path λ, which isn't calculated. Correlations that make electrons heavier are left out."], "values": {"plasma_frequency_eV": 4.36, "rms_fermi_velocity_1e5_m_per_s": 5.72, "resistivity_times_mean_free_path_1e-16_ohm_m2": 16.9, "lowest_plasma_frequency_eV": 3.45, "highest_plasma_frequency_eV": 5.36, "resistivity_times_mean_free_path_along_best_axis_1e-16_ohm_m2": 11.8, "resistivity_times_mean_free_path_along_worst_axis_1e-16_ohm_m2": 24.5}, "structure": {"cell": {"a": 3.959, "b": 7.245, "c": 9.888}, "sites": [["K", "2a", 0, 0, 0], ["Pt", "2d", 0.5, 0, 0.5], ["Pt", "8l", 0, 0.1923, 0.3492], ["Ge", "4j", 0.5, 0, 0.2513]], "relaxed_in": "r²SCAN", "starting_structure": "a calculated one from the Open Quantum Materials Database"}, "ground_state": {"method": "r²SCAN", "program": "dft", "energy_above_hull_meV_per_atom": 1, "magnetic_order": "none"}, "notes_on_the_results": {"notes": ["The plasma frequency is 5.36 eV along b, 4.03 along a and 3.45 along c, with a root mean square of 4.36. On their own k-mesh, these sums have 0.39 states per eV and atom at the Fermi level.", "The resistivity times λ is 11.8 × 10⁻¹⁶ Ω m² along b, 19.2 along a and 24.5 along c, with a harmonic mean of 16.9."]}, "run_times": {"this_property": ["r²SCAN single point with band energies (8 atoms, 320 k-points, bands at 98 k-points): 20 s on 4 vCPUs (Intel Xeon).", "r²SCAN single point with band energies, 2 runs (8 atoms, 320 k-points): 16 s (bands at 268 k-points) and 19 s (bands at 320 k-points) on 16 vCPUs (Intel Xeon).", "BoltzTraP2, band interpolation and Boltzmann transport, 2 runs (8 atoms): 9 s (4 bands, 98 irreducible k-points) and 13 s (5 bands, 268 irreducible k-points) on 4 vCPUs (AMD EPYC).", "Together these used 12 vCPU-minutes."]}}